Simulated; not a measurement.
{"formula": "HfRuGe", "space_group": "P-62m", "property": "phonon spectrum", "method": {"name": "harmonic phonons by finite displacements in r²SCAN", "program": "Our DFT code for the forces and phonopy 4.13 for the interpolation, with our own scripts for the force constants and sums", "known_error": "In our tests of r²SCAN, 11 of 136 crystals with a measured structure had an imaginary mode, and in 7 crystals whose lowest mode was at 20i to 73i cm⁻¹, VASP's lay within 9 cm⁻¹ of it."}, "notes": ["The force constants are from frozen waves at 6 distinct wavevectors, on a superlattice that is at least 13 Å across.", "The electrons are smeared by 0.15 eV, which weakens any anomaly that comes from the Fermi surface.", "The zone's boundary is listed only where a wave doubles the cell.", "In a metal an imaginary mode can depend on the functional: in our test on a compound without moments, one of about 70i cm⁻¹ in r²SCAN was a real 75 in PBEsol.", "The k-points can move a metal's low modes far: in our tests a denser mesh raised one by half in one metal, and made a large imaginary one real in another.", "The dispersion's lines are in the reciprocal axes of the conventional cell, and run from Γ up to the wave that doubles the primitive cell. A point with * is interpolated, which is least sure for the lowest branches, and can make a real mode imaginary.", "A negative frequency is an imaginary one.", "The values leave out spin–orbit coupling.", "The remaining notes are on the crystal's structure and ground state.", "A real form can lie above another if it is made at high pressure or temperature. DFT can also misrank two forms, as r²SCAN puts rutile above anatase, and hcp Co above bcc."], "caution": "Some of these results are doubtful; see the notes after them.", "values": {"has_imaginary_modes": true, "most_imaginary_frequency_cm-1": -83, "most_imaginary_at": "L", "highest_frequency_cm-1": 300, "optical_frequencies_at_gamma_cm-1": [50, 86, 86, 111, 116, 116, 135, 141, 141, 143, 143, 183, 184, 184, 194, 224, 240, 240, 240, 256, 256, 267, 267, 286], "frequencies_at_zone_boundary_cm-1": {"L": [-83, -80, 67, 78, 95, 102, 102, 104, 109, 114, 131, 137, 144, 144, 149, 175, 182, 200, 236, 242, 249, 252, 252, 252, 261, 263, 298], "A": [-67, -67, 71, 71, 90, 93, 104, 104, 120, 120, 123, 129, 129, 140, 161, 192, 202, 202, 230, 246, 246, 248, 250, 250, 261, 261, 297], "M": [68, 71, 72, 72, 83, 93, 104, 111, 116, 132, 133, 139, 139, 158, 173, 176, 196, 206, 215, 217, 234, 239, 254, 260, 266, 273, 287]}, "dispersion_cm-1": {"(ζ, 0, 0)": {"ζ = 0": [0, 0, 0, 50, 86, 86, 111, 116, 116, 135, 141, 141, 143, 143, 183, 184, 184, 194, 224, 240, 240, 240, 256, 256, 267, 267, 286], "ζ = 1/4*": [42, 43, 61, 68, 84, 85, 108, 116, 117, 127, 138, 140, 140, 152, 170, 179, 197, 199, 222, 227, 238, 240, 254, 259, 267, 270, 286], "ζ = 1/2": [68, 71, 72, 72, 83, 93, 104, 111, 116, 132, 133, 139, 139, 158, 173, 176, 196, 206, 215, 217, 234, 239, 254, 260, 266, 273, 287]}, "(ζ, ζ, 0)": {"ζ = 0": [0, 0, 0, 50, 86, 86, 111, 116, 116, 135, 141, 141, 143, 143, 183, 184, 184, 194, 224, 240, 240, 240, 256, 256, 267, 267, 286], "ζ = 1/3*": [71, 71, 71, 75, 84, 84, 114, 120, 120, 121, 135, 135, 155, 155, 158, 191, 191, 205, 212, 212, 236, 236, 256, 264, 264, 272, 287], "ζ = 1/2": [68, 71, 72, 72, 83, 93, 104, 111, 116, 132, 133, 139, 139, 158, 173, 176, 196, 206, 215, 217, 234, 239, 254, 260, 266, 273, 287]}, "(0, 0, ζ)": {"ζ = 0": [0, 0, 0, 50, 86, 86, 111, 116, 116, 135, 141, 141, 143, 143, 183, 184, 184, 194, 224, 240, 240, 240, 256, 256, 267, 267, 286], "ζ = 1/4": [46, 46, 76, 81, 81, 95, 95, 96, 110, 111, 117, 117, 143, 143, 171, 198, 198, 207, 231, 231, 244, 244, 252, 252, 262, 262, 299], "ζ = 1/2": [-67, -67, 71, 71, 90, 93, 104, 104, 120, 120, 123, 129, 129, 140, 161, 192, 202, 202, 230, 246, 246, 248, 250, 250, 261, 261, 297]}}, "density_of_states": {"bin_width_cm-1": 20, "percent_of_modes": [0, 1, 2, 8, 9, 10, 12, 8, 3, 6, 6, 8, 14, 6, 4, 0], "percent_imaginary": 3.5}, "mean_frequency_cm-1": null, "zero_point_energy_meV_per_atom": null, "vibrational_entropy_J_per_K_mol_atoms": null, "isochoric_heat_capacity_J_per_K_mol_atoms": null}, "structure": {"cell": {"a": 6.712, "c": 3.735}, "sites": [["Hf", "3f", 0.4143, 0, 0], ["Ru", "3g", 0.7539, 0, 0.5], ["Ge", "1a", 0, 0, 0], ["Ge", "2d", "1/3", "2/3", 0.5]], "relaxed_in": "r²SCAN", "starting_structure": "a calculated one from the Materials Project"}, "ground_state": {"method": "r²SCAN", "program": "our DFT code", "energy_above_hull_meV_per_atom": 20, "magnetic_order": "none"}, "notes_on_the_results": {"notes": ["The imaginary modes weren't calculated again with more k-points, although too few can make one where the bands are steep.", "There are imaginary modes at 3 of the 6 wavevectors that were calculated. The lowest calculated mode is 83i cm⁻¹ at L. It has 54% of its kinetic energy on Ru, 27% on Ge and 19% on Hf. Ge moves furthest. So the crystal, as calculated, would distort at 0 K, unless zero-point motion prevents it. Heat can make such a structure stable, which harmonic phonons can't show.", "The sums over the modes don't count as values, since they need every mode to be real. With every imaginary mode, which is 3.5% of all, taken as a real one of the same size, the sums over the zone give a mean frequency of 165 cm⁻¹, a zero-point energy of 30.6 meV per atom, and at 298 K an entropy of 34.5 and a heat capacity of 23.5 J/(K·mol of atoms). The lowest gap in the spectrum runs from 273 to 286 cm⁻¹.", "The remaining notes are on the crystal's structure and ground state.", "The crystal lies 20 meV per atom above another structure of this formula, one built by analogy with a form of ZrRuGe, in space group Ima2."]}, "run_times": {"this_property": ["Our DFT code, r²SCAN single point (9 atoms, 1,024 k-points): 44 s on 4 vCPUs (AMD EPYC).", "Our DFT code, r²SCAN single point, 39 runs: from 56 s (9 atoms, 1,024 k-points) to 5.8 min (36 atoms, 256 k-points) on 16 vCPUs, summing to 1.7 h.", "phonopy, phonon spectrum and thermal properties from given force constants (9 atoms): 1 s on 4 vCPUs (AMD EPYC).", "phonopy, phonon density of states from given force constants (9 atoms): 2 s on 4 vCPUs (AMD EPYC).", "phonopy, phonon dispersion from given force constants (9 atoms): 1 s on 4 vCPUs (AMD EPYC).", "Together these used 28 vCPU-hours."]}}